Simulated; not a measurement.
{"formula": "SrMnTeO6", "space_group": "P312", "property": "dielectric response", "method": {"name": "r²SCAN+U (U = 1.7 eV on Mn) finite displacements for the vibrations and the Born charges, by forces and Berry phases, and HSE06 perturbation theory for the electronic permittivity, at 0 K, in its magnetic order and averaged over that order's domains", "program": "dft", "known_error": "In our tests of this method on magnetic insulators in which HSE06 gave a value, most of them with a U, the electronic permittivity was typically 5% from the measured one (12 crystals, whose mean errors reached 10%), and the static one typically 7% (15, many measured at room temperature, whose mean errors reached 21%)."}, "notes": ["Perturbation theory here doesn't take r²SCAN with spin, so the electronic permittivity is HSE06's, on the same structure.", "The indices and the reflectance, at normal incidence, hold well below the gap and above the vibrations, and the polarisability is by Clausius and Mossotti's relation. A single permittivity is a mean over directions, and the single index and the reflectance follow from the mean electronic permittivity. The principal indices are listed lowest first, and the birefringence is their spread.", "Tensors have x along a and y in the plane of a and b, and a Born tensor is that of the atom at its site's listed position, with a row for each direction of the field.", "The listed frequencies are harmonic, at Γ and transverse, with each degenerate set given once. Stability away from Γ wasn't calculated.", "The static permittivity is for a cell that keeps its shape, so it leaves out any part from a piezoelectric strain.", "The values leave out spin–orbit coupling.", "The remaining notes are on the crystal's structure and ground state.", "In our tests on oxides, the gap in r²SCAN with a U missed measured ones by 0.5 eV on average, and was about as often too wide as too narrow.", "r²SCAN+U can choose the wrong magnetic order, or give one to a crystal that really has none."], "structure": {"cell": {"a": 5.084, "c": 5.42}, "sites": [["Sr", "1a", 0, 0, 0], ["Mn", "1d", "1/3", "2/3", 0.5], ["Te", "1f", "2/3", "1/3", 0.5], ["O", "6l", 0.0029, 0.3803, 0.6977]], "relaxed_in": "r²SCAN+U (U = 1.7 eV on Mn)", "starting_structure": "a calculated one from the Alexandria database"}, "values": {"static_permittivity": 10.1, "electronic_permittivity": 3.84, "ionic_permittivity": 6.22, "refractive_index": 1.96, "principal_refractive_indices": [1.724, 2.066, 2.066], "birefringence": 0.342, "reflectance_below_the_gap": 0.105, "electronic_polarisability_Å3_per_formula_unit": 14.1, "static_permittivity_tensor": [[11.7, 0, 0], [0, 11.7, 0], [0, 0, 6.86]], "electronic_permittivity_tensor": [[4.27, 0, 0], [0, 4.27, 0], [0, 0, 2.97]], "born_charges_e": [{"site": "Sr", "mean": 2.78, "tensor": [[2.45, 0, 0], [0, 2.45, 0], [0, 0, 3.43]]}, {"site": "Mn", "mean": 3.52, "tensor": [[4.29, 0, 0], [0, 4.29, 0], [0, 0, 1.98]]}, {"site": "Te", "mean": 4.85, "tensor": [[6.07, 0, 0], [0, 6.07, 0], [0, 0, 2.4]]}, {"site": "O", "mean": -1.86, "tensor": [[-2.21, -0.6, 0.09], [-0.87, -2.06, 0.53], [-0.09, 0.48, -1.3]]}], "infrared_active_frequencies_cm-1": [127, 149, 205, 230, 279, 330, 390, 480, 518, 576, 589, 642, 696], "permittivity_that_each_adds": [1.38, 0.96, 0.0, 0.21, 0.07, 1.02, 0.01, 1.74, 0.39, 0.04, 0.13, 0.22, 0.05], "other_optical_frequencies_cm-1": [323, 630, 699], "highest_polar_longitudinal_frequency_cm-1": 729}, "ground_state": {"method": "r²SCAN+U", "program": "dft", "energy_above_hull_meV_per_atom": 0, "magnetic_order": "antiferromagnetic"}, "notes_on_the_results": {"notes": ["Of the 6.22 that the ions add to the mean permittivity, 1.74 comes from the vibration at 480 cm⁻¹ (kinetic energy 78% O and 21% Mn), 1.38 from that at 127 cm⁻¹ (75% Sr and 11% Te) and 1.02 from that at 330 cm⁻¹ (79% O and 21% Te). The polar vibrations' mean frequency, weighted by what each adds and taken over inverse squares, is 202 cm⁻¹.", "The lowest optical vibration's kinetic energy is 75% Sr and 11% Te, and the highest one's 100% O.", "For comparison, the crystal was relaxed again and calculated wholly in PBEsol, with a U of 3.9 eV on Mn. Its volume there is 0.3% smaller. Its gap on the k-mesh is then 2.48 eV. That gives a mean electronic permittivity of 4.42 and a static one of 10.8, with the lowest vibration at 125 cm⁻¹. That relaxation, and any run in PBEsol with phonons or Berry phases, count in this record's times, but not in its values."]}, "run_times": {"this_property": ["r²SCAN+U finite-difference Γ-point phonons with their ground state (36 atoms, 18 k-points, spin-polarised): 11 min on 16 vCPUs (AMD EPYC).", "r²SCAN+U single point with Berry-phase polarisation, 55 runs (36 atoms, 3×3×3 k-mesh, spin-polarised): 18 to 48 s each on 16 vCPUs, summing to 33 min.", "HSE06 single point (36 atoms, 9 k-points, spin-polarised): 55 s on 16 vCPUs (AMD EPYC).", "HSE06 DFPT permittivity and Born charges with their ground state (36 atoms, 9 k-points, further k-points of its own for the field's response, spin-polarised): 7.5 min on 32 vCPUs (AMD EPYC).", "PBEsol+U single point, 2 runs (36 atoms, spin-polarised): 20 s (18 k-points) and 3.4 min (100 k-points) on 4 vCPUs.", "PBEsol+U relaxation (36 atoms, 18 k-points, spin-polarised, 6 steps): 59 s on 4 vCPUs (Intel Xeon 6975P-C).", "PBEsol+U single point with band energies (36 atoms, 100 k-points, bands at 43 k-points, spin-polarised): 94 s on 16 vCPUs (Intel Xeon).", "PBEsol+U single point with band energies (36 atoms, 100 k-points, bands at 20 k-points, spin-polarised): 5 s on one H100 GPU.", "PBEsol+U DFPT Γ-point phonons, permittivity and Born charges with their ground state (36 atoms, 36 k-points, further k-points of its own for the field's response, spin-polarised): 6.3 min on 16 vCPUs (AMD EPYC).", "Together these used 18 vCPU-hours and 5 s of an H100."]}}